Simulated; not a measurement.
{"material": "amorphous Ge₅₀Sb₁₄Si₆S₃₀", "nominal_atomic_percent": {"Ge": 50.0, "S": 30.0, "Sb": 14.0, "Si": 6.0}, "how_its_cells_were_made": "A learned potential (a NEP) cooled 6 melts of about 100 atoms (starting temperature 1200 K) at 0.7 K/ps, under 0.3 GPa, and another, PET-MAD, annealed them. VASP, in r²SCAN+rVV10 without spin, then relaxed each glass's atoms and volume at 0 K. The melts were cooled under a load, which was chosen to bring six trial glasses near their measured densities. So fast a quench leaves more disorder than a real glass has, and the composition may really crystallise or unmix.", "cell": "Number 5 of 6. One cell's values scatter about the glass's.", "atoms_in_the_cell": {"Ge": 50, "S": 30, "Sb": 14, "Si": 6}, "structure": {"method": "A learned potential's quench, last relaxed in r²SCAN+rVV10 by our DFT code.", "cubic_cell_side_angstrom": 13.504, "positions_angstrom": {"Ge": [[8.24, 10.77, 3.49], [4.56, 11.84, 9.22], [5.91, 8.01, 3.83], [3.54, 6.38, 10.62], [4.68, 9.28, 5.48], [5.29, 1.85, 6.93], [9.72, 10.51, 10.23], [5.93, 3.44, 3.65], [8.63, 9.0, 6.51], [2.82, 8.07, 8.93], [12.14, 4.24, 6.43], [8.52, 7.28, 8.29], [5.01, 2.52, 1.39], [12.1, 1.98, 9.7], [7.85, 8.81, 10.08], [10.95, 9.64, 6.65], [11.86, 11.69, 5.58], [7.13, 4.93, 11.38], [10.74, 7.45, 1.3], [11.8, 12.92, 2.79], [0.1, 11.38, 3.78], [4.42, 13.05, 7.06], [12.36, 1.8, 3.22], [5.73, 11.52, 5.63], [1.31, 2.0, 3.77], [1.84, 2.54, 11.77], [10.9, 4.03, 8.81], [8.29, 13.21, 8.29], [0.89, 4.07, 5.24], [4.89, 8.25, 7.64], [8.22, 7.84, 1.35], [6.02, 4.32, 0.05], [9.03, 2.99, 1.45], [8.43, 8.25, 4.08], [9.83, 4.44, 11.23], [4.44, 6.03, 0.97], [7.52, 11.07, 7.21], [11.85, 4.06, 12.83], [0.36, 5.45, 12.45], [11.42, 3.53, 1.73], [1.95, 13.05, 6.89], [7.79, 1.8, 7.07], [11.06, 6.87, 8.83], [11.78, 0.37, 6.79], [11.76, 5.74, 2.8], [6.47, 13.22, 10.08], [2.37, 10.49, 9.25], [6.1, 9.98, 8.87], [5.39, 5.1, 9.59], [11.16, 2.25, 5.32]], "S": [[12.16, 8.07, 5.56], [6.03, 1.73, 11.04], [0.69, 11.02, 10.66], [2.64, 9.33, 4.52], [4.52, 2.04, 4.8], [11.09, 9.94, 12.25], [8.41, 10.37, 1.08], [7.5, 12.39, 11.93], [10.85, 12.72, 0.73], [8.12, 1.66, 3.0], [3.43, 12.12, 2.38], [1.44, 13.23, 4.68], [0.77, 12.7, 0.06], [3.67, 11.69, 12.43], [11.46, 9.39, 8.91], [1.38, 10.9, 7.25], [12.85, 2.11, 11.95], [9.96, 12.31, 4.24], [4.68, 6.13, 3.25], [11.63, 9.47, 2.09], [10.3, 6.85, 11.16], [6.59, 12.31, 3.72], [2.24, 0.66, 10.5], [0.15, 7.7, 12.21], [8.6, 3.44, 8.45], [5.87, 0.47, 0.89], [5.33, 9.36, 2.08], [1.91, 9.49, 1.18], [8.89, 1.92, 12.96], [7.83, 4.91, 1.4]], "Sb": [[2.35, 2.16, 1.02], [0.84, 6.22, 3.46], [0.82, 6.72, 7.81], [0.48, 1.65, 7.73], [1.31, 4.8, 10.07], [7.07, 7.51, 12.21], [1.95, 4.99, 1.15], [8.7, 3.11, 4.95], [6.35, 6.05, 7.3], [4.26, 8.0, 12.68], [2.9, 5.22, 6.58], [3.74, 3.21, 8.63], [10.59, 6.15, 5.19], [10.86, 13.12, 9.17]], "Si": [[2.43, 11.5, 0.64], [11.59, 7.8, 12.6], [7.04, 0.83, 12.7], [1.81, 12.47, 11.7], [3.37, 9.99, 2.66], [10.51, 10.65, 0.75]]}}, "density": {"method": "The volume that VASP's r²SCAN+rVV10 gave after the learned potential's quench.", "known_error": "It was about 4% under the measured density in 32 chalcogenide glasses and films.", "g_per_cm3": 4.36}, "thermal_conductivity": {"method": "Calculated by the harmonic theory of Allen and Feldman, in r²SCAN+rVV10 without spin, by our plane-wave PAW DFT code. That relaxed the cell's atoms again at its volume, to 0.003 eV/Å, and found its force constants by perturbation theory, at 300 eV and Γ. They were interpolated to 4×4×4 wavevectors. The long-ranged forces of the Born charges are left out in this cell, where the filled and empty levels at that k-point, which may be a defect's, lie within 0.5 eV, and the levels there are smeared by 0.05 eV. A mode's diffusivity sums its couplings to the others by the heat flux, and we gave that sum's delta function a Gaussian's standard deviation of 0.55 meV, which is four spacings of the lower half of the modes. The modes have Bose–Einstein statistics, and the structure is frozen at every temperature. Anharmonicity, the long free paths of sound waves, any electrons' heat and a film's interfaces are left out.", "known_error": "It usually reads low, and it failed its check on changes. For about 35 chalcogenide glasses and films at room temperature, it gave a median of about 0.75 of the measured value, and 0.6 to 1.15 for eight in ten. Most bulk selenides read about 0.7, as did Ge₂Sb₂Te₅, the best-measured film, while one laboratory's films and two Te-rich glasses mostly read high. It followed the changes among bulk Ge–Ga–Se glasses, but among like tellurides it did worse than assuming none. Other temperatures are unchecked, and many such glasses soften or crystallise below 600 K.", "at_300_k_w_per_m_k": 0.235, "along_x_y_and_z_at_300_k_w_per_m_k": [0.204, 0.226, 0.274], "by_temperature_w_per_m_k": {"100 K": 0.202, "150 K": 0.221, "200 K": 0.228, "250 K": 0.232, "300 K": 0.235, "400 K": 0.237, "500 K": 0.238, "600 K": 0.239}}, "run_times": ["r²SCAN+rVV10 relaxation, perturbation theory and Allen–Feldman sums in our DFT code (100 atoms): 632 s on 16 vCPUs (AMD EPYC)."]}